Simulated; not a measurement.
{"formula": "LiCrSi2O6", "space_group": "C2/c", "property": "band gap and magnetic moments under pressure", "method": {"name": "r²SCAN+U (U = 1 eV on Cr), from cells of slightly less and more volume with the shape and atoms relaxed, at 0 K", "program": "dft", "known_error": "In our tests of r²SCAN on nine mostly stiff crystals without moments, the gap's dE/d ln V was on average 1.0 eV from the measured one and its dE/dP 7 meV per GPa, though a soft crystal's error per GPa can be many times that, and those tests say nothing of a magnet's slopes."}, "notes": ["The remaining notes are on the crystal's structure and ground state.", "In our tests on oxides, the gap in r²SCAN with a U missed measured ones by 0.5 eV on average, and was about as often too wide as too narrow.", "r²SCAN+U can choose the wrong magnetic order, or give one to a crystal that really has none."], "caution": "Some of these results are doubtful; see the notes after them.", "values": {"gap_slope_with_pressure_meV_per_GPa": null, "gap_slope_with_log_volume_eV": null, "least_direct_gap_slope_with_log_volume_eV": null, "log_moment_slope_with_log_volume": 0.11, "hydrostatic_bulk_modulus_GPa": 134}, "structure": {"cell": {"a": 9.579, "b": 8.604, "c": 5.282, "beta": 110.29}, "sites": [["Li", "4e", 0, 0.242, 0.25], ["Cr", "4e", 0, 0.5914, 0.25], ["Si", "8f", 0.2008, 0.0916, 0.7365], ["O", "8f", 0.1161, 0.4143, 0.1477], ["O", "8f", 0.1305, 0.2614, 0.6694], ["O", "8f", 0.1425, -0.0022, 0.4515]], "relaxed_in": "r²SCAN+U (U = 1 eV on Cr)", "starting_structure": "a calculated one from the Materials Project"}, "ground_state": {"method": "r²SCAN+U", "program": "dft", "energy_above_hull_meV_per_atom": 0, "band_gap_eV": 3.71, "magnetic_order": "antiferromagnetic", "kind_of_order_is_decided_in_this_method": false}, "notes_on_the_results": {"notes": ["With 2% less and more volume (steps of 0.02 in ln V), and the shape and atoms relaxed, in the same magnetic order, the pressure changes by +2.75 and −2.60 GPa, which is a bulk modulus of 134 GPa. Each 1% of volume changes a by 0.39%, b by 0.38% and c by 0.30%, and the angles too.", "The r²SCAN+U gap changes by +68 meV when squeezed and by −78 meV when stretched. Those make no single slope. The squeezed side alone gives a dE/d ln V of −3.41 eV and the stretched side −3.91, and neither counts as a result.", "The least direct gap changes by +68 meV when squeezed and by −79 meV when stretched. Those make no single slope. The squeezed side alone gives a dE/d ln V of −3.41 eV and the stretched side −3.96, and neither counts as a result.", "The integral of the spin density's size, which is 0.31 μB per atom, changes by −0.21% when squeezed and by +0.22% when stretched, so d ln m/d ln V is 0.11.", "The remaining notes are on the crystal's structure and ground state.", "The magnetic order is undecided, since the lowest states are too close to rank with confidence.", "The gap depends on the order: in r²SCAN+U and on the same k-points, another state, with a net moment of 3.0 μB per formula unit, has a gap that is 0.30 eV narrower."]}, "run_times": {"this_property": ["r²SCAN+U relaxation in a fixed cell, 9 runs (20 atoms, 196 k-points, spin-polarised): from 41 s (2 steps) to 77 s (6 steps) on 16 vCPUs (AMD EPYC), summing to 9.5 min.", "r²SCAN+U single point with band energies, 3 runs (20 atoms, 196 k-points, bands at 36 k-points, spin-polarised): 25 to 31 s each on 16 vCPUs (AMD EPYC), summing to 86 s.", "Together these used 2.9 vCPU-hours."]}}